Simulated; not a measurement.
{"formula": "Zr3GaO", "space_group": "Cmcm", "property": "electric field gradients and quadrupole couplings", "method": {"name": "r²SCAN", "program": "dft", "known_error": "In our tests on 74 crystals, 83 quadrupole couplings of various elements lay typically 10% from the measured ones, and within 25% four times in five, though small ones can be far off."}, "notes": ["The gradients are for atoms at rest. Vzz is the tensor's principal value of largest size. A coupling is the size of eQVzz/h, for the isotope's tabulated quadrupole moment Q (Stone, IAEA, INDC(NDS)-0833, 2021). A site's number counts its element's sites in the structure's order."], "caution": "Some of these results are doubtful; see the notes after them.", "structure": {"cell": {"a": 3.482, "b": 11.176, "c": 8.711}, "sites": [["Zr", "4c", 0, 0.0546, 0.25], ["Zr", "8f", 0, 0.368, 0.0502], ["Ga", "4c", 0, 0.7471, 0.25], ["O", "4a", 0, 0, 0]], "relaxed_in": "r²SCAN", "starting_structure": "a calculated one from the Alexandria database"}, "values": {"sites": {"Zr1": {"Vzz_1e21_V_per_m2": -9.19, "asymmetry": 0.35, "isotope": "91Zr", "quadrupole_coupling_size_MHz": 39.1, "highest_NQR_line_MHz": 11.5}, "Zr2": {"Vzz_1e21_V_per_m2": -4.46, "asymmetry": 0.4, "isotope": "91Zr", "quadrupole_coupling_size_MHz": 19.0, "highest_NQR_line_MHz": 5.52}, "Ga": {"Vzz_1e21_V_per_m2": 4.48, "asymmetry": 0.9, "Vzz_axis": "along a", "isotope": "69Ga", "quadrupole_coupling_size_MHz": 18.5, "highest_NQR_line_MHz": 10.4}, "O": {"Vzz_1e21_V_per_m2": 1.78, "asymmetry": 0.31, "isotope": "17O", "quadrupole_coupling_size_MHz": 1.1, "highest_NQR_line_MHz": 0.324}}}, "ground_state": {"method": "r²SCAN", "program": "dft", "energy_above_hull_meV_per_atom": 0, "magnetic_order": "none"}, "notes_on_the_results": {"notes": ["By Löwdin's projections, Ga's p orbital along the axis of Vzz holds 0.79 electrons, and the two across it 0.95 each on average. These counts move charge from anions to cations, so they compare only between sites with like neighbours, and to about 0.03 electron. In our tests an imbalance of under 0.2 electron followed the gradient poorly.", "At Zr1, Zr2 and O, a coarser mesh of k-points may change the gradient by up to a quarter, or by 0.04 × 10²¹ V/m² where it is small.", "Where the asymmetry is near 1, Vzz's sign and axis say little."]}, "run_times": {"this_property": ["r²SCAN single point with electric field gradients, 2 runs (10 atoms): 11 s (1,080 k-points) and 19 s (2,304 k-points) on 16 vCPUs (AMD EPYC).", "r²SCAN single point (10 atoms, 576 k-points): 30 s on 4 vCPUs (AMD EPYC).", "Together these used 10 vCPU-minutes."]}}